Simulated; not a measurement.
{"film": "amorphous In–Ga–Zn oxide (In:Ga:Zn = 10:1:1)", "defect": "one added O", "series": "Added O atoms in amorphous In–Ga–Zn oxide (In:Ga:Zn = 10:1:1), from site to site", "method": "Plane-wave PAW DFT in our DFT code, at the one k-point (¼, ¼, ¼) and at the film's own fixed lattice. r²SCAN found the structures, with the middle of a smooth cutoff at 330 eV in the searches and then at 540 eV. HSE06, DD-PBE0 and HISS are single points at those structures, at 510 eV. DD-PBE0 has 1/ε∞ = 0.25 of exact exchange, by the film's calculated ε∞, and HISS is a double range-separated hybrid. An even number of electrons was relaxed without spin, and then tested for a lower magnetic state in r²SCAN, but in the hybrids only at a peroxide's saddles with a narrow gap. \"HSE06, relaxed\" is no single point, but has each structure converged again in HSE06. At each charge DFT relaxed starting structures about the site. Where a first round of those gave a form of the wanted sort, with an even number of electrons, a learned potential proposed more. The lowest form of that sort was taken, which needn't be the lowest in the cell. Where hops were searched, it then settled, step by step, into any lower minimum that it reaches with its charge kept, either over less than 0.2 eV or, if that minimum is no hop away, by a way no higher than its lowest hop. The film wasn't annealed about it. At −2 the added O is an oxide ion like the rest, and is taken to be the one that is left over when all O are matched to the perfect film's sites by the least movement. At 0 two O are bonded, as a peroxide. The first starts lay within about 3.5 Å of the chosen O, and were followed wherever they relaxed to. The charge −1, which has one hole within 4.2 Å of the added O, was searched from their forms. A single hole counts as trapped if two atoms have at least 0.45 of its spin in r²SCAN, by Hirshfeld's moments. r²SCAN tends to spread a hole, and to distort the film too little about it. It may find none where a hybrid would, and the hybrids' single points may bind one too weakly. That, or a missed form, would make the correlation energy U too low. So a hole was also relaxed in HSE06 directly, with the metals pushed back from one O near the defect, and the spin set there. It began from r²SCAN's lowest minimum, or from the form with no hole, and r²SCAN's starts may include its result. In \"HSE06, relaxed\", levels and comparisons between sites take the lower of the two forms, unless that hole went over 4.2 Å away. Where it's over 0.1 eV the lower, those comparisons leave out the other methods' values that involve this charge, as a film's means always do. They leave out those values in every method where HSE06's hole didn't stay at the defect, and r²SCAN's lies over 0.2 eV above one that spread or went elsewhere. A formation energy has the Fermi level at the same method's conduction edge, counts O from ½O₂ at rest, and has Kumagai and Oba's correction for a charge's images. A level (q/q′) is the Fermi level at which those charges' lowest forms tie. Unless they say otherwise, levels are counted from the same method's conduction edge in the perfect cell, with its atoms at rest, so a positive one is in the band. The valence edge is that cell's highest filled level, and a level under it means that the holes would rather be in the band. Two charges' forms may lie at different places, and what is calculated from both then includes the energy of that move. The edges are from a 2×2×2 mesh through Γ. Electrons that spread over more than a quarter of the atoms are the band's, and give no value. Atoms' charges and spins, lengths and harmonic wavenumbers are r²SCAN's, the last with all but the defect's own atoms held. A free energy adds the ideal gases, those atoms' modes and an O₂'s spin states, less the chosen O's three modes for each O of the film that those atoms include or replace, and no other change in the film's vibrations or edges. To see whether the glass itself had relaxed, each of r²SCAN's forms was undone and relaxed, which can miss a gain. A form one hop away wasn't, and may include one. It's the end of a hop that was recorded, and others may end lower. In, Ga and Zn count as bonded to O, F or N within 2.65, 2.35 and 2.5 Å, and to Cl within 0.35 more. Two anions are bonded within 2.1 Å, or 2.3 with Cl. A metal's count of O leaves out an added O₂. Its bond to O is broken or made if it passes that length by 0.15 Å on both sides. Coordinates are in Å from the middle of the defect's anions, or from the O that has most of a lone hole, as are a form's distances to the chosen site and to other forms. The film's change leaves out any atom that is added or taken out, with its bonds.", "film's_making": "The film is modelled by 7 cubic, periodic and stoichiometric cells of 177 atoms, with no surface and no hydrogen of their own. A learned potential cooled each from a melt, at 30 K/ps from 1,900 to 700 K, at no pressure. Most compositions were cooled more slowly, but those like this one then tend to crystallise. 1 more of this film's cells was dropped for beginning to crystallise. r²SCAN relaxed the cells to zero pressure, though a cube keeps a shear stress of about 1 GPa, and aged them: it put a vacancy (neutral, and +2) or a proton at each O, or a hydride beside each metal atom, relaxed, undid that and relaxed again, and kept any form that was over 0.04 eV lower with no O–O or metal–metal bond. A wider search can still find lower ones. A sputtered or ALD film isn't made so, and its structure may differ.", "known_errors": "At 30 sites of ten such defects in three compositions, r²SCAN's search was repeated with up to twice the starts and other random shakes. Of their 55 forms, 51 kept their energy within 0.05 eV. The other four differed by 0.3 to 0.5 eV (20 to 35% of r²SCAN's mean gap), two each way, so a search can miss a lower form. In cells four times as large, relaxed again in r²SCAN at the lower cutoff and with no new search, 55 formation energies moved by 0.13 eV, and 39 levels by 0.12 (root mean squares; both about 9% of that gap). Those of charged added O, of two holes and of two trapped electrons moved by up to 0.5. At the same structures, 16 r²SCAN levels differed in VASP by 0.04 eV, and 47 formation energies by 0.08 (root mean squares; 3 and 6% of that gap). From each method's conduction edge, 27 two-electron levels of added O, and of N, F or Cl in an O's place, lay on average 0.60 eV higher in r²SCAN than in the RPA with G₀W₀'s edge, and 0.42 higher in HSE06 (20 and 14% of G₀W₀'s gap). DD-PBE0's and HISS's differed from the RPA's by 2 and 4% of it (root mean squares).", "lab_check": "No energy or level of this defect in an amorphous film was compared with a measurement, so those and their trends with composition are unchecked. We found no sound measured energy of a peroxide of In, Ga or Zn. In crystals, the enthalpies of making Li₂O₂, SrO₂ and BaO₂ from their metals' oxides and O₂ were compared with measured ones, at 298 K and with r²SCAN's harmonic modes. HSE06's were too high by 0.29 eV for each added O (a root mean square; 49% of their size), which misses our bar of 0.2 eV, DD-PBE0's by 49%, HISS's by 41% and r²SCAN's by 27%. HSE06's changes between metals were off by 17% of the measured changes, within our bar of 50%. HSE06's gap of amorphous InGaZnO₄ is 21% under measured ones, and DD-PBE0's and HISS's are 8 to 9% over.", "cell": {"atoms": "In60 Ga6 Zn6 O105", "side_Å": 13.31, "film's_density_g/cm³": 6.57}, "site": "cell 2, site 94, an O that was chosen at random, apart from its cell's others", "cell's_gap_eV": {"r²SCAN": 1.1, "HSE06": 2.11, "DD-PBE0": 2.8, "HISS": 3.0, "HSE06, relaxed": 2.17}, "calculated_static_permittivity_in_the_correction": 14.6, "charges": [{"charge": "0", "starting_structures": "45", "it_is": "a peroxide ion", "bonds": ["O–O at 1.463 Å"], "its_anions": [{"atom": "O", "its_metals_(and_how_many_O_each_has)": "In at 2.13 Å (5 O), In at 2.20 Å (6 O)", "Bader_charge_e": -0.71}, {"atom": "O", "its_metals_(and_how_many_O_each_has)": "In at 2.14 Å (6 O), In at 2.29 Å (6 O), In at 2.47 Å (6 O)", "Bader_charge_e": -0.7}], "from_the_chosen_site_Å": 2.9, "film's_change": {"furthest_move": "In by 0.42 Å"}, "atoms_within_3.5_Å_xyz": "O -0.09 -0.72 -0.12; O 0.09 0.72 0.12; In -1.95 1.27 -0.20; In 0.74 -1.40 -1.96; In 0.58 -1.83 1.65; O 2.09 0.24 -1.61; In 0.83 1.72 2.04; In 0.97 2.15 -1.69; O 0.41 -0.13 2.88; O -1.14 2.11 -1.95; O -1.74 -2.20 1.58; O -1.17 2.75 1.33; O 1.32 3.03 0.26; O -3.15 -0.27 -1.07; O 0.56 -3.30 0.10; O -1.10 -2.51 -2.15", "its_own_atoms'_wavenumbers_cm⁻¹": [925, 497, 437, 361, 260, 240], "formation_energy_eV": {"r²SCAN": 0.93, "HSE06": 1.08, "DD-PBE0": 1.08, "HISS": 0.95, "HSE06, relaxed": 1.08}, "to_add_for_a_free_energy_eV": {"against": "0.2 bar of O₂"}}, {"charge": "−1", "starting_structures": "9, of which 4 trapped their charge on other atoms", "its_anions": [{"atom": "O", "its_metals_(and_how_many_O_each_has)": "In at 2.17 Å (5 O), In at 2.20 Å (6 O), In at 2.28 Å (6 O), In at 2.61 Å (6 O)", "Bader_charge_e": -1.06, "spin": 0.42}], "atoms_with_at_least_0.1_of_the_hole's_spin": [{"atom": "O", "its_metals_(and_how_many_O_each_has)": "In at 2.13 Å (5 O), In at 2.16 Å (6 O), In at 2.26 Å (6 O)", "Bader_charge_e": -1.0, "spin": 0.47, "is_the_defect's_own_atom": false}, {"atom": "O", "its_metals_(and_how_many_O_each_has)": "In at 2.17 Å (5 O), In at 2.20 Å (6 O), In at 2.28 Å (6 O), In at 2.61 Å (6 O)", "Bader_charge_e": -1.06, "spin": 0.42, "from_the_first_Å": 2.23, "is_the_defect's_own_atom": true}], "from_the_chosen_site_Å": 5.68, "film's_change": {"furthest_move": "O by 0.44 Å"}, "atoms_within_3.5_Å_xyz": "O 0.00 0.00 0.00; In -1.77 -1.23 -0.28; In 1.28 -1.57 0.84; O -0.44 1.88 1.12; In 0.64 0.21 -2.18; In 1.70 1.75 0.93; O 1.82 -1.40 -1.34; O -1.37 -0.64 -2.30; In -1.05 0.45 2.58; O 2.20 1.39 -1.17; O 0.63 -0.75 2.73; O -0.45 -2.90 0.59; O 2.84 -0.07 1.14; O -2.52 -0.70 1.60; O -2.86 1.18 -0.55", "formation_energy_eV": {"r²SCAN": 0.05, "HSE06": 0.38, "DD-PBE0": 0.07, "HISS": 0.0, "HSE06, relaxed": 0.36}, "of_which_the_images'_correction_in_r²SCAN_eV": 0.09, "the_hole_as_it_relaxed_in_HSE06_directly,_with_that_method's_lengths_and_spins": {"its_anions": [{"atom": "O", "its_metals_(and_how_many_O_each_has)": "In at 2.17 Å (5 O), In at 2.19 Å (6 O), In at 2.30 Å (6 O), In at 2.56 Å (6 O)", "spin": 0.41}], "atoms_with_at_least_0.1_of_the_hole's_spin": [{"atom": "O", "its_metals_(and_how_many_O_each_has)": "In at 2.13 Å (5 O), In at 2.15 Å (6 O), In at 2.28 Å (6 O)", "spin": 0.52, "is_the_defect's_own_atom": false}, {"atom": "O", "its_metals_(and_how_many_O_each_has)": "In at 2.17 Å (5 O), In at 2.19 Å (6 O), In at 2.30 Å (6 O), In at 2.56 Å (6 O)", "spin": 0.41, "from_the_first_Å": 2.19, "is_the_defect's_own_atom": true}], "from_the_chosen_site_Å": 5.66, "from_the_other_charges'_forms_Å": {"0": 2.8, "−2": 0.1}, "film's_change": {"furthest_move": "O by 0.39 Å"}, "formation_energy_eV": {"HSE06, relaxed": 0.36}}}, {"charge": "−2", "starting_structures": "39", "it_is": "an oxide ion", "its_anions": [{"atom": "O", "its_metals_(and_how_many_O_each_has)": "In at 2.13 Å (5 O), In at 2.14 Å (6 O), In at 2.24 Å (6 O), In at 2.45 Å (6 O)", "Bader_charge_e": -1.31}], "from_the_chosen_site_Å": 5.65, "film's_change": {"furthest_move": "O by 0.82 Å", "move_over_0.5_Å": "1 O", "bonds_made": "1 In–O"}, "atoms_within_3.5_Å_xyz": "O 0.00 0.00 0.00; In -1.75 -1.18 -0.30; In 1.25 -1.54 0.80; In 0.60 0.19 -2.15; In 1.51 1.71 0.87; O 1.86 -1.40 -1.38; O -0.46 2.26 1.46; In -1.06 0.54 2.51; O -1.42 -0.60 -2.33; O 2.16 1.42 -1.20; O 0.59 -0.71 2.71; O -0.48 -2.89 0.57; O 2.81 -0.04 1.11; O -2.54 -0.63 1.56; O -2.81 1.30 -0.56", "its_own_atoms'_wavenumbers_cm⁻¹": [478, 422, 382], "formation_energy_eV": {"r²SCAN": -0.43, "HSE06": -0.42, "DD-PBE0": -1.04, "HISS": -1.35, "HSE06, relaxed": -0.48}, "of_which_the_images'_correction_in_r²SCAN_eV": 0.37, "to_add_for_a_free_energy_eV": {"against": "0.2 bar of O₂"}}], "between_the_charges'_forms_in_r²SCAN_Å": {"0 and −1": 2.8, "0 and −2": 2.8, "−1 and −2": 0.1}, "levels_from_the_conduction_edge_eV": {"(0/−2)": {"r²SCAN": -0.68, "HSE06": -0.75, "DD-PBE0": -1.06, "HISS": -1.15, "HSE06, relaxed": -0.78}, "(0/−1)": {"r²SCAN": -0.88, "HSE06": -0.7, "DD-PBE0": -1.01, "HISS": -0.95, "HSE06, relaxed": -0.72}, "(−1/−2)": {"r²SCAN": -0.47, "HSE06": -0.8, "DD-PBE0": -1.11, "HISS": -1.36, "HSE06, relaxed": -0.84}}, "those_levels_over_the_valence_edge_eV": {"(0/−2)": {"r²SCAN": 0.42, "HSE06": 1.35, "DD-PBE0": 1.74, "HISS": 1.84, "HSE06, relaxed": 1.39}, "(0/−1)": {"r²SCAN": 0.21, "HSE06": 1.41, "DD-PBE0": 1.79, "HISS": 2.05, "HSE06, relaxed": 1.46}, "(−1/−2)": {"r²SCAN": 0.62, "HSE06": 1.3, "DD-PBE0": 1.68, "HISS": 1.64, "HSE06, relaxed": 1.33}}, "correlation_energy_U,_the_second_electron's_level_less_the_first's_eV": {"r²SCAN": 0.41, "HSE06": -0.1, "DD-PBE0": -0.11, "HISS": -0.4, "HSE06, relaxed": -0.12}, "stablest_of_these_charges_at_the_conduction_edge,_before_any_hop": {"r²SCAN": "−2", "HSE06": "−2", "DD-PBE0": "−2", "HISS": "−2", "HSE06, relaxed": "−2"}, "those_methods_agree_on_it": true, "note_on_the_runs": "A run of rough relaxations has up to four, with the time of all and the steps of the longest.", "run_times": ["rough r²SCAN relaxations of a search, in our DFT code, 35 runs (177 to 178 atoms): 101 to 1,723 s each on 4 vCPUs (AMD EPYC, Intel Xeon).", "relaxations with a learned potential, and not DFT, 2 runs (178 atoms): 6 to 7 s each on one shared H100.", "r²SCAN relaxation and single point, in our DFT code, 4 runs (177 to 178 atoms): 224 to 923 s each on 8 vCPUs (AMD EPYC, Intel Xeon).", "single points in HSE06, DD-PBE0, HISS, with the search for lower states, in our DFT code, 3 runs (178 atoms): 52 to 141 s each on one H100.", "HSE06 relaxation and single point, in our DFT code, 4 runs (178 atoms): 28 to 67 s each on one H100.", "r²SCAN force constants by finite differences, in our DFT code, 3 runs (177 to 178 atoms): 258 to 503 s each on 8 vCPUs (AMD EPYC).", "the molecule O₂ in each method, in our DFT code (2 atoms): 82 s on one H200.", "rough r²SCAN relaxations of a search, in our DFT code (177 atoms): 32 s on 8 vCPUs (AMD EPYC).", "single points in HSE06, DD-PBE0, HISS, with the search for lower states, in our DFT code (177 atoms): 40 s on one H200.", "HSE06 relaxation and single point, in our DFT code (177 atoms): 27 s on one H200.", "single points in r²SCAN, HSE06, DD-PBE0, HISS, with the search for lower states, in our DFT code (177 atoms): 156 s on one H200.", "single points in HSE06, with the search for lower states, in our DFT code (177 atoms): 43 s on one H200."]}